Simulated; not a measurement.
{"formula": "EuFe4P12", "space_group": "Im-3", "property": "Raman spectrum", "method": {"name": "harmonic modes at Γ, from force constants by displacements in r²SCAN", "program": "The DFT code, with our own scripts for the modes and their symmetries", "known_error": "In our tests on 8 metals, half of 23 measured Raman lines were met within 2.1%, but three were 13 to 15% off."}, "notes": ["Only a few kinds of bond are examined in naming a mode's motion, so it may also stretch others.", "The lines' areas aren't calculated.", "Scattering by magnons is left out.", "The k-points can move a metal's low modes far: in our tests a denser mesh raised one by half in one metal, and made a large imaginary one real in another.", "The remaining notes are on the crystal's structure and ground state.", "r²SCAN puts Eu's filled 4f levels too high, which narrows the gap of a compound of divalent Eu or closes it, and its volume can be 5% too small.", "r²SCAN can give a metal moments that are too large, or that the real one lacks, and can choose the wrong order."], "caution": "Some of these results are doubtful; see the notes after them.", "values": {"lines_allowed_by_symmetry": 8, "strongest_line_cm-1": null, "strongest_line_percent_of_area": null, "strongest_line_efficiency_1e-9_per_cm_per_sr": null, "total_efficiency_1e-9_per_cm_per_sr": null, "lines": [{"frequency_cm-1": 266, "symmetry": "Tg", "kinetic_energy_and_motion": "P 100%"}, {"frequency_cm-1": 299, "symmetry": "Tg", "kinetic_energy_and_motion": "P 100%"}, {"frequency_cm-1": 333, "symmetry": "Tg", "kinetic_energy_and_motion": "P 100%; stretches Fe–P"}, {"frequency_cm-1": 353, "symmetry": "Eg", "kinetic_energy_and_motion": "P 100%; stretches P–P"}, {"frequency_cm-1": 357, "symmetry": "Tg", "kinetic_energy_and_motion": "P 100%; stretches Fe–P"}, {"frequency_cm-1": 362, "symmetry": "Ag", "kinetic_energy_and_motion": "P 100%; stretches P–P"}, {"frequency_cm-1": 406, "symmetry": "Eg", "kinetic_energy_and_motion": "P 100%; stretches P–P"}, {"frequency_cm-1": 423, "symmetry": "Ag", "kinetic_energy_and_motion": "P 100%; stretches P–P"}], "optical_modes_by_where_symmetry_allows_them": {"Raman": "2Ag + 2Eg + 4Tg", "infrared": "8Tu", "neither Raman nor infrared": "2Au + 2Eu"}}, "structure": {"cell": {"a": 7.79}, "sites": [["Eu", "2a", 0, 0, 0], ["Fe", "8c", 0.25, 0.25, 0.25], ["P", "24g", 0, 0.1496, 0.3527]], "relaxed_in": "r²SCAN", "starting_structure": "a calculated one from the Materials Project"}, "ground_state": {"method": "r²SCAN", "program": "dft", "energy_above_hull_meV_per_atom": 0, "magnetic_order": "ferrimagnetic"}, "notes_on_the_results": {"notes": ["In r²SCAN the crystal has no gap, so any laser would be in resonance.", "A separate calculation of its harmonic spectrum, by frozen waves, found no imaginary mode at its own wavevectors."]}, "run_times": {"this_property": ["r²SCAN finite-difference Γ-point phonons with their ground state (17 atoms, 8×8×8 k-mesh, spin-polarised): 6.2 min on 16 vCPUs (AMD EPYC)."]}}